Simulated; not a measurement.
{"series": "Binding of L, with a charge of −2, to give Ru(III) with 2 × L, at a net charge of −1", "what_changes": "the ligand L", "about": "These values are gathered from the members' own records, and the series may have further members that aren't given here. A pair of members is compared in the methods that have both. The methods disagree on it if two put it in opposite orders, each by more than any stated margin, and it's otherwise too close to tell if one is within that margin. Signs are counted likewise. A percentage is null where the mean size is within the margin. Agreement between methods doesn't show that they're right.", "quantities": [{"quantity": "log₁₀ K of binding, with 12 outer waters", "methods_and_checks": ["Single points in def2-TZVPD and SMD water, with any CCSD(T) in a local approximation (DLPNO) and near its basis limit, on B3LYP-D4's structures and vibrations of the lowest forms that a learned potential proposed, at 25 °C. Any CCSD(T) has ωB97M-V's outer waters. All methods share their arrangements, which scatter by about 6 kJ/mol a solute, so small differences between members may be chance. Against 553 binding constants that were measured, or follow from measured constants, ωB97M-V's values with 12 outer waters were 2.5 powers of ten off on average (50% of their mean size), with a mean error of +1.8. The other methods' average misses were: PBE0-D3(BJ) 3.3, r²SCAN-D4 2.9, CCSD(T) 2.5 (on 131). Between like-charged cases that differ only in the ion or the ligand, the 2741 changes were off by 67% of their measured mean size, and 92% of the 1754 of a power of ten or more had the right sign. Within one oxidation state, the 2708 changes were off by 67% of their measured mean size, and 92% of the 1736 of a power of ten or more had the right sign. The check of ωB97M-V, whose marks were 2 powers of ten, 50% and 85%, was missed."], "members": [{"member": "catecholate, as C₆H₄O₂²⁻", "note": "[Ru(C₆H₄O₂)(H₂O)₄]⁺ + C₆H₄O₂²⁻ ⇌ [Ru(C₆H₄O₂)₂(H₂O)₂]⁻ + 2 H₂O.", "ωB97M-V": 20.6, "PBE0-D3(BJ)": 19.7, "r²SCAN-D4": 18.4}, {"member": "malonate, as C₃H₂O₄²⁻", "note": "[Ru(C₃H₂O₄)(H₂O)₄]⁺ + C₃H₂O₄²⁻ ⇌ [Ru(C₃H₂O₄)₂(H₂O)₂]⁻ + 2 H₂O.", "ωB97M-V": 6.4, "PBE0-D3(BJ)": 7.6, "r²SCAN-D4": 6.4}, {"member": "oxalate, as C₂O₄²⁻", "note": "[Ru(C₂O₄)(H₂O)₄]⁺ + C₂O₄²⁻ ⇌ [Ru(C₂O₄)₂(H₂O)₂]⁻ + 2 H₂O.", "ωB97M-V": 6.7, "PBE0-D3(BJ)": 6.6, "r²SCAN-D4": 7.2}, {"member": "sulfate, as SO₄²⁻", "note": "[Ru(SO₄)(H₂O)₅]⁺ + SO₄²⁻ ⇌ [Ru(SO₄)₂(H₂O)₄]⁻ + H₂O. Its record lists a doubt.", "ωB97M-V": 4.1, "PBE0-D3(BJ)": 4.4, "r²SCAN-D4": 4.8}], "agreement": {"margin": 0.5, "all methods": {"on_each_member's_sign": {"agree": 4, "disagree": 0}, "on_each_pair's_order": {"agree": 5, "disagree": 1}}, "PBE0-D3(BJ) against ωB97M-V": {"on_each_member's_sign": {"agree": 4, "disagree": 0}, "on_each_pair's_order": {"agree": 5, "disagree": 0, "too_close_to_tell": 1}, "mean_difference": 0.125, "mean_absolute_difference_as_percent_of_the_mean_size": 6.6, "mean_absolute_difference_in_changes_between_members_as_percent_of_their_mean_size": 13.5}, "r²SCAN-D4 against ωB97M-V": {"on_each_member's_sign": {"agree": 4, "disagree": 0}, "on_each_pair's_order": {"agree": 5, "disagree": 0, "too_close_to_tell": 1}, "mean_difference": -0.25, "mean_absolute_difference_as_percent_of_the_mean_size": 9.0, "mean_absolute_difference_in_changes_between_members_as_percent_of_their_mean_size": 18.5}}}, {"quantity": "log₁₀ K of binding, with no outer waters", "methods_and_checks": ["Single points in def2-TZVPD and SMD water, with any CCSD(T) in a local approximation (DLPNO) and near its basis limit, on B3LYP-D4's structures and vibrations of the lowest forms that a learned potential proposed, at 25 °C. Each species' form was chosen by ωB97M-V, allowing for outer waters, and so needn't be its lowest without them, or in another method. Against 553 binding constants that were measured, or follow from measured constants, ωB97M-V's values with no outer waters were 9.3 powers of ten off on average (185% of their mean size), with a mean error of +9.3. The other methods' average misses were: PBE0-D3(BJ) 10.0, r²SCAN-D4 10.1, LC-ωPBE-D3(BJ) 10.4, CCSD(T) 9.1 (on 188). Between like-charged cases that differ only in the ion or the ligand, the 2741 changes were off by 121% of their measured mean size, and 93% of the 1754 of a power of ten or more had the right sign. Within one oxidation state, the 2708 changes were off by 120% of their measured mean size, and 93% of the 1736 of a power of ten or more had the right sign. The check of ωB97M-V, whose marks were 2 powers of ten, 50% and 85%, was missed."], "members": [{"member": "catecholate, as C₆H₄O₂²⁻", "note": "[Ru(C₆H₄O₂)(H₂O)₄]⁺ + C₆H₄O₂²⁻ ⇌ [Ru(C₆H₄O₂)₂(H₂O)₂]⁻ + 2 H₂O.", "ωB97M-V": 33.4, "PBE0-D3(BJ)": 32.8, "r²SCAN-D4": 33.1, "LC-ωPBE-D3(BJ)": 34.1}, {"member": "malonate, as C₃H₂O₄²⁻", "note": "[Ru(C₃H₂O₄)(H₂O)₄]⁺ + C₃H₂O₄²⁻ ⇌ [Ru(C₃H₂O₄)₂(H₂O)₂]⁻ + 2 H₂O.", "ωB97M-V": 21.7, "PBE0-D3(BJ)": 22.0, "r²SCAN-D4": 22.7, "LC-ωPBE-D3(BJ)": 21.7}, {"member": "oxalate, as C₂O₄²⁻", "note": "[Ru(C₂O₄)(H₂O)₄]⁺ + C₂O₄²⁻ ⇌ [Ru(C₂O₄)₂(H₂O)₂]⁻ + 2 H₂O.", "ωB97M-V": 20.0, "PBE0-D3(BJ)": 20.4, "r²SCAN-D4": 21.7, "LC-ωPBE-D3(BJ)": 20.1}, {"member": "sulfate, as SO₄²⁻", "note": "[Ru(SO₄)(H₂O)₅]⁺ + SO₄²⁻ ⇌ [Ru(SO₄)₂(H₂O)₄]⁻ + H₂O. Its record lists a doubt.", "ωB97M-V": 14.3, "PBE0-D3(BJ)": 15.5, "r²SCAN-D4": 16.7, "LC-ωPBE-D3(BJ)": 14.1}], "agreement": {"margin": 0.5, "all methods": {"on_each_member's_sign": {"agree": 4, "disagree": 0}, "on_each_pair's_order": {"agree": 6, "disagree": 0}}, "PBE0-D3(BJ) against ωB97M-V": {"on_each_member's_sign": {"agree": 4, "disagree": 0}, "on_each_pair's_order": {"agree": 6, "disagree": 0}, "mean_difference": 0.325, "mean_absolute_difference_as_percent_of_the_mean_size": 2.8, "mean_absolute_difference_in_changes_between_members_as_percent_of_their_mean_size": 9.3}, "r²SCAN-D4 against ωB97M-V": {"on_each_member's_sign": {"agree": 4, "disagree": 0}, "on_each_pair's_order": {"agree": 6, "disagree": 0}, "mean_difference": 1.2, "mean_absolute_difference_as_percent_of_the_mean_size": 6.0, "mean_absolute_difference_in_changes_between_members_as_percent_of_their_mean_size": 14.9}, "LC-ωPBE-D3(BJ) against ωB97M-V": {"on_each_member's_sign": {"agree": 4, "disagree": 0}, "on_each_pair's_order": {"agree": 6, "disagree": 0}, "mean_difference": 0.15, "mean_absolute_difference_as_percent_of_the_mean_size": 1.1, "mean_absolute_difference_in_changes_between_members_as_percent_of_their_mean_size": 4.7}}}, {"quantity": "the product's shortest bond from the centre to that ligand, in Å", "methods_and_checks": ["B3LYP-D4 in C-PCM water, with no outer waters. Each species' form was chosen by ωB97M-V, allowing for outer waters, and so needn't be its lowest without them, or in another method."], "members": [{"member": "catecholate, as C₆H₄O₂²⁻", "note": "In [Ru(C₆H₄O₂)₂(H₂O)₂]⁻.", "B3LYP-D4": 1.989}, {"member": "malonate, as C₃H₂O₄²⁻", "note": "In [Ru(C₃H₂O₄)₂(H₂O)₂]⁻.", "B3LYP-D4": 2.004}, {"member": "oxalate, as C₂O₄²⁻", "note": "In [Ru(C₂O₄)₂(H₂O)₂]⁻.", "B3LYP-D4": 2.011}, {"member": "sulfate, as SO₄²⁻", "note": "In [Ru(SO₄)₂(H₂O)₄]⁻.", "B3LYP-D4": 2.008}]}]}